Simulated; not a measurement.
{"formula": "ErCo2Ge2", "space_group": "I4/mmm", "property": "orbital make-up of the electronic states", "method": {"name": "r²SCAN, with Löwdin's projections of the states", "program": "our DFT code", "known_error": "In our tests on 61 crystals, our DFT code and VASP agreed within 0.05 eV on a centre and 1 point on a share nine times in ten, but another choice of orbitals often changes a share by 10 to 60% of itself, and typically moves a centre by 0.1 eV, or by 0.3 for an early metal's d and 0.7 for a metal's p."}, "notes": ["Our DFT code projects the states on free atoms' orbitals, made orthogonal by Löwdin's method, and our own script averages over energy, so counts and shares are approximate.", "A shell's centre is the mean energy of the middle 80% of its filled states, over all its element's atoms, and its marks are the means around their 10% and 90% points. Its count includes its share of the bonds, so a formally empty shell has one too.", "Energies are from the Fermi level, and states are counted down to −12 eV, or −17 for Er 5d, Ge 4s and Ge 4p. A shell may have gaps between its marks, so its centre is a mean and needn't be a level. Weight in a distant band can pull a mark far out, and the centre too.", "Densities of states are of both spins, and are converged to about 5%, except beside narrow peaks and in dips. Those at the Fermi level are averaged over about 0.1 eV, so beside a steep edge they take in its tail.", "The rest of the states lies in shells that aren't named, such as most elements' outer s, or in no orbital, as between the atoms. Most metals' empty p shells aren't projected on, so their neighbours' counts and shares take in part of that weight.", "The d shell of Er is wide enough to take in part of the neighbours' states, so its weight in the filled states and at the Fermi level can be too high.", "The remaining notes are on the crystal's structure and ground state.", "Er is calculated as trivalent, with its 4f electrons held in the core, so their moment and levels are left out. Its PAW file is pslibrary's, regenerated with an added f projector that was set by agreement with VASP.", "r²SCAN can give a metal moments that are too large, or that the real one lacks, and can choose the wrong order."], "caution": "The crystal's structure or ground state is in some doubt; see the notes after the results.", "values": {"filled_shells": {"Er 5d": {"electrons_per_atom": 2.2, "centre_eV": -2.97, "lower_mark_eV": -8.8, "upper_mark_eV": -0.5}, "Co 3d": {"electrons_per_atom": 8.0, "centre_eV": -1.93, "lower_mark_eV": -3.7, "upper_mark_eV": -0.7}, "Ge 4s": {"electrons_per_atom": 1.3, "centre_eV": -9.51, "lower_mark_eV": -11.2, "upper_mark_eV": -5.3}, "Ge 4p": {"electrons_per_atom": 3.1, "centre_eV": -3.7, "lower_mark_eV": -6.5, "upper_mark_eV": -1.5}}, "states_at_the_fermi_level_per_eV_per_atom": 0.47, "mean_states_per_eV_per_atom_in_ranges_from_the_fermi_level": {"−1.5 to 0 eV": 1.12, "−0.3 to 0 eV": 0.53, "0 to 0.3 eV": 0.47, "0 to 1.5 eV": 0.52}, "shares_at_the_fermi_level_percent": {"Co 3d": 56, "Er 5d": 19, "Ge 4p": 16, "Ge 4s": 2, "the rest": 7}, "states_at_the_fermi_level_per_eV_per_atom_of_its_element": {"Er 5d": 0.46, "Co 3d": 0.66, "Ge 4s": 0.025, "Ge 4p": 0.19}}, "structure": {"cell": {"a": 3.976, "c": 9.79}, "sites": [["Er", "2a", 0, 0, 0], ["Co", "4d", 0, 0.5, 0.25], ["Ge", "4e", 0, 0, 0.3706]], "relaxed_in": "r²SCAN", "starting_structure": "a calculated one from the Materials Project"}, "ground_state": {"method": "r²SCAN", "program": "our DFT code", "energy_above_hull_meV_per_atom": 0, "magnetic_order_without_4f_moments": "antiferromagnetic"}, "notes_on_the_results": {"notes": ["Within 1.5 eV of the Fermi level the density of states, per eV and atom and averaged over about 0.1 eV, is highest (1.84) at −1.30 eV. It stays above half of that from −1.88 to −0.73 eV, which reaches beyond those 1.5 eV. Within 1.5 eV of the Fermi level it is lowest (0.35) at the upper end of that range.", "The remaining notes are on the crystal's structure and ground state.", "In its magnetic order, a distortion strains the crystal by up to 1.2%, which is averaged out in the structure that is given."]}, "run_times": {"this_property": ["Our DFT code, r²SCAN single point with density of states (10 atoms, 384 k-points, 2,352-point k-mesh for the density of states, spin-polarised): 85 s on 16 vCPUs (AMD EPYC)."]}}